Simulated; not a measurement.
{"formula": "Y2ZrIr2", "space_group": "Immm", "property": "Bader charges", "method": {"name": "r²SCAN, with Bader's analysis of the density", "program": "our DFT code", "known_error": "In our tests on over 100 crystals, our DFT code's and VASP's mean charges of an element differed by 0.01 e in the median, and by about 0.3 e at most, in perchlorates, where our DFT code's match a calculation with all the electrons."}, "notes": ["A Bader charge is not an oxidation state: in a salt it's usually smaller, and in an alloy it also counts how the atoms share the space.", "Our own script averages the atoms' charges, and gives any maximum of the density on a bond between two like atoms of a non-metal or metalloid to those atoms.", "Electrons between the atoms, as in an electride, count as an atom's unless the density has a maximum there.", "The values leave out spin–orbit coupling."], "structure": {"cell": {"a": 4.154, "b": 5.92, "c": 9.031}, "sites": [["Y", "4i", 0, 0, 0.2962], ["Zr", "2b", 0, 0.5, 0.5], ["Ir", "4g", 0, 0.2802, 0]], "relaxed_in": "r²SCAN", "starting_structure": "a calculated one from the Alexandria database"}, "values": {"mean_charges_e": {"Y": 1.65, "Zr": 0.98, "Ir": -2.13}, "mean_basin_volumes_Å3": {"Y": 16.1, "Zr": 19.2, "Ir": 29.8}}, "ground_state": {"method": "r²SCAN", "program": "our DFT code", "energy_above_hull_meV_per_atom": 48, "magnetic_order": "none"}, "run_times": {"this_property": ["Our DFT code, r²SCAN single point with Bader charges (5 atoms, 864 k-points): 21 s on 4 vCPUs (AMD EPYC)."]}}